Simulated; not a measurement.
{"formula": "RbP4N7", "space_group": "Pnma", "property": "Bader charges", "method": {"name": "r²SCAN, with Bader's analysis of the density", "program": "our DFT code", "known_error": "In our tests on over 100 crystals, our DFT code's and VASP's mean charges of an element differed by 0.01 e in the median, and by about 0.3 e at most, in perchlorates, where our DFT code's match a calculation with all the electrons."}, "notes": ["Sites are numbered by element in the order of the structure's list, and are given only where an element's atoms differ by 0.05 e or more.", "A Bader charge is not an oxidation state: in a salt it's usually smaller, and in an alloy it also counts how the atoms share the space.", "Our own script averages the atoms' charges, and gives any maximum of the density on a bond between two like atoms of a non-metal or metalloid to those atoms.", "The remaining notes are on the crystal's structure and ground state.", "The gap in r²SCAN is typically 20 to 30% too narrow, by our tests."], "caution": "The crystal's structure or ground state is in some doubt; see the notes after the results.", "structure": {"cell": {"a": 9.913, "b": 12.34, "c": 4.695}, "sites": [["Rb", "4c", 0.1476, 0.25, 0.2273], ["P", "8d", 0.0885, 0.6301, 0.2143], ["P", "8d", 0.1567, 0.4999, 0.7217], ["N", "4c", 0.3714, 0.25, 0.7967], ["N", "8d", 0.0601, 0.1005, 0.6802], ["N", "8d", 0.1137, 0.6059, 0.8842], ["N", "8d", 0.2004, 0.5439, 0.3863]], "relaxed_in": "r²SCAN", "starting_structure": "a calculated one from the Materials Project"}, "values": {"mean_charges_e": {"Rb": 0.86, "P": 3.65, "N": -2.21}, "charges_of_unlike_sites_e": {"P1": 3.68, "P2": 3.62}, "mean_basin_volumes_Å3": {"Rb": 23.0, "P": 3.4, "N": 15.3}}, "ground_state": {"method": "r²SCAN", "program": "our DFT code", "energy_above_hull_meV_per_atom": 0, "magnetic_order": "none"}, "notes_on_the_results": {"notes": ["The remaining notes are on the crystal's structure and ground state.", "Learned potentials relaxed some other structures of this formula and put them higher, and DFT didn't calculate them, so one may still be lower."]}, "run_times": {"this_property": ["Our DFT code, r²SCAN single point with Bader charges (48 atoms, 72 k-points): 45 s on 16 vCPUs (AMD EPYC)."]}}